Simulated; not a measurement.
{"formula": "AgCrHfS4", "space_group": "Cm", "property": "refractive index and optical absorption", "method": {"name": "r²SCAN by independent particles, moved to HSE06's gap, without excitons, local fields, phonons or spin–orbit coupling", "program": "dft", "known_error": "We have no test on magnets, and in our tests on 54 other crystals with direct gaps over 1.2 eV, it missed the refractive index measured below the gap by 3% on average."}, "notes": ["In a magnet one shift for all transitions is crude, and those within an ion's own shell, which colour many such crystals, are missing.", "HSE06 can open a false gap in a magnetic chalcogenide, pnictide or intermetallic compound of V, Cr, Fe, Co or Ni that is really a metal, or make a real gap far too wide: in one of our tests three times the measured one.", "The onsets share the error of HSE06's gap. In our tests on 44 magnetic insulators of 3d metals, HSE06 missed the measured gap, mostly an edge of absorption, by 0.7 eV on average, and was usually too wide.", "The remaining notes are on the crystal's structure and ground state.", "r²SCAN can choose the wrong magnetic order, or give one to a crystal that really has none."], "caution": "Some of these results are doubtful; see the notes after them.", "values": {"refractive_index_at_long_wavelengths": 2.9, "electronic_permittivity": 8.42, "refractive_index_at_589_nm": 3.49, "refractive_index_at_589_nm_by_polarisation": {"at 5° from a": 3.22, "nearly perpendicular to the ab plane": 3.58, "along b": 3.64}, "birefringence_at_long_wavelengths": 0.193, "birefringence_at_589_nm": 0.422, "abbe_number": null, "onset_of_direct_absorption_at_1_per_μm_eV": 1.93, "onset_above_band_gap_eV": 0.17, "onset_of_direct_absorption_at_10_per_μm_eV": 2.39, "direct_absorption_at_589_nm_per_μm": 2.1, "efficiency_of_an_ideal_solar_cell_0.5_μm_thick_by_direct_absorption_percent": 21.3}, "structure": {"cell": {"a": 14.418, "b": 3.602, "c": 6.129, "beta": 116.98}, "sites": [["Ag", "2a", 0, 0, 0], ["Cr", "2a", 0.2532, 0, 0.2894], ["Hf", "2a", 0.7467, 0, 0.767], ["S", "2a", 0.135, 0, 0.4822], ["S", "2a", 0.358, 0, 0.0694], ["S", "2a", 0.6464, 0, 0.0186], ["S", "2a", 0.8591, 0, 0.5501]], "relaxed_in": "r²SCAN", "starting_structure": "a calculated one from the Materials Project"}, "ground_state": {"method": "r²SCAN", "program": "dft", "energy_above_hull_meV_per_atom": 27, "magnetic_order": "antiferromagnetic"}, "notes_on_the_results": {"notes": ["Every transition is moved up by 0.58 eV, which makes the least direct gap 1.87 eV, as in HSE06. The band gap in HSE06 is 1.76 eV, and without phonons nothing is absorbed between the two.", "The transition across r²SCAN's least direct gap is weak: its Kane energy 2|p|²/m is 0.33 eV, as a mean over polarisations. The first transition at that point whose mean Kane energy is 1 eV or more lies 0.62 eV higher.", "Some polarisation reaches 1 per μm at 1.88 eV, and at 2.17 eV all of them do, a spread of 0.29 eV. The first polarisation lies at 41° from c and the last along b, 90° apart.", "Up to 9 eV, the mean ε₂, smoothed, has peaks of 9.5 at 3.2 eV and 7.0 at 6.5 eV.", "Light of 589 nm lies above the direct gap, so the index there is the real part of a complex one, which we haven't tested and which can change fast with the wavelength. The mean index rises by 0.5160 from 656 to 486 nm, for an Abbe number of 4.8, which doesn't count, since the crystal absorbs at or near those wavelengths.", "Sunlight (AM1.5G) offers 20.7 mA/cm² above the band gap of 1.76 eV, of which a film 500 nm thick on a mirror, with no reflection at its front, absorbs 15.9 by direct transitions. With only the radiative loss of a perfect absorber with that gap, a film's efficiency would be 21.3%.", "The remaining notes are on the crystal's structure and ground state.", "Another structure of this formula, one from the Materials Project in space group Imma, lies 23 meV per atom below the crystal.", "Without a U, the gap in r²SCAN of a compound with moments on an open d shell can be several times too narrow."]}, "run_times": {"this_property": ["HSE06 single point with band energies (14 atoms, 36 k-points, bands at 6 k-points, spin-polarised): 1.8 min on 16 vCPUs (AMD EPYC).", "r²SCAN single point with independent-particle optics, 2 runs (14 atoms, 144 k-points, spin-polarised): 38 s (1 k-point for the optics, 40 empty bands) and 17 min (75 empty bands) on 16 vCPUs (AMD EPYC).", "Together these used 5.3 vCPU-hours."]}}